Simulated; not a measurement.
{"formula": "RbTl2UBr6", "space_group": "R3", "property": "magnetic ground state among collinear orders", "method": {"name": "r²SCAN+U (U = 1 eV on uranium)", "program": "dft", "known_error": "On oxides and halides of Ce and uranium we have tested it on only two measured magnets, which are too few to give its error."}, "notes": ["The moments are spins alone, and a site's is that within a sphere whose radius is about 0.4 of its atom's shortest bond.", "The values with spin–orbit coupling rest on a further run, with no atom moved and the spins started along c. All the others leave it out. A small change in an actinide's spin doesn't show that the coupling matters little.", "The moments on uranium are the spins alone, without the orbital moment, which opposes the spin and is usually as large or larger. The real moments on uranium, and their order, may be quite different, or they may vanish.", "In our tests on UO₂, CeO₂ and CeF₃, the gap in r²SCAN+U was about 1 to 3 eV too narrow (against the measured gaps in Chen and Kaltsoyannis, J. Phys. Chem. C 126, 11426, 2022; Lukens et al., Chemical Science, 2023; and Itoh et al., Journal of Luminescence, 2009).", "With spin–orbit coupling a gap in r²SCAN+U is usually too narrow, so it needn't be nearer the real one than the gap without."], "caution": "Some of these results are doubtful; see the notes after them.", "values": {"magnetic_order": "ferromagnetic", "kind_of_order_is_decided_in_this_method": false, "net_moment_μB_per_formula_unit": 3.0, "magnetisation_T": 0.084, "site_moments_μB": {"U": 2.79}, "with_spin_orbit": {"sizes_of_spin_moments_μB": {"U": 2.68}, "net_spin_moment_μB_per_formula_unit": 2.9}, "without_it_on_the_same_k_points": {"sizes_of_spin_moments_μB": {"U": 2.79}, "net_spin_moment_μB_per_formula_unit": 3.0}, "list_of_orders": [{"order": "parallel spins", "energy_meV_per_magnetic_atom": 0}, {"order": "spins opposed in 2/3 of the U–U pairs at 8.30 Å and 1/3 at 8.49 Å", "energy_meV_per_magnetic_atom": 0.1}, {"order": "spins opposed in none of the U–U pairs at 8.30 Å and all at 8.49 Å", "energy_meV_per_magnetic_atom": 0.1}, {"order": "spins opposed in 2/3 of the U–U pairs at 8.30 Å and 2/3 at 8.49 Å", "energy_meV_per_magnetic_atom": 0.1}]}, "structure": {"cell": {"a": 8.295, "c": 21.027}, "sites": [["Rb", "3a", 0, 0, 0], ["Tl", "3a", 0, 0, 0.2055], ["Tl", "3a", 0, 0, 0.7176], ["U", "3a", 0, 0, 0.5114], ["Br", "9b", -0.0032, 0.725, 0.6006], ["Br", "9b", 0.0563, 0.3463, 0.1056]], "relaxed_in": "r²SCAN+U (U = 1 eV on uranium)", "starting_structure": "a calculated one from the Alexandria database"}, "ground_state": {"method": "r²SCAN+U", "program": "dft", "energy_above_hull_meV_per_atom": 39}, "notes_on_the_results": {"notes": ["By their coarse meshes of k-points, the list's energies can be several meV off.", "The magnetic order is undecided, since the lowest states are too close to rank with confidence. One of them has opposed spins and no net moment, and the values are for another. The spins lie 8.3 Å or more apart and hardly couple, so they would be paramagnetic at all but the lowest temperatures.", "This is the lowest state found from five collinear starts. The list's distances and energies, per U, are from rougher runs with fewer k-points, on the structure relaxed from parallel spins. With the full k-points, and relaxed only where that promised a gain, the best other state lies 0.1 meV per U higher. The gap depends on the order: in r²SCAN+U and on the same k-points, another state, with opposed spins and no net moment, has a gap that is 0.08 eV wider. The list leaves out the state without moments, which lies at +2700.", "The electrons with a U may settle in several states, and this is the lowest that a search found in this cell."]}}